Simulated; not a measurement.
{"formula": "Rb6HgSe4", "space_group": "P6_3mc", "property": "Pockels effect", "method": {"name": "r²SCAN perturbation theory for χ⁽²⁾, the Raman tensors and the Born charges, and r²SCAN+rVV10 finite displacements for the vibrations at Γ, in a clamped cell at 0 K and at low optical frequency", "program": "The DFT code, with our own scripts for combining those by Veithen, Gonze and Ghosez's formula", "known_error": "In our tests on ten bulk crystals with gaps over 1.5 eV in r²SCAN, a main entry was typically 16% from the measured one and 0.6 to 1.3 times it, but three or four times off against films of AlN and GaN, and other entries were rougher."}, "notes": ["r is in Voigt's notation, with x along a and z along c. Symmetry gives the entries that aren't listed, and all change sign in the inverted crystal.", "Each largest value is over all polarisations of the light and directions of the field. The field's sense, which isn't given, is the one that makes r positive, and its parts' signs follow that.", "A field E changes the refractive index n by −n³rE/2.", "The tests that give the known error had no compound of Hg.", "The values leave out spin–orbit coupling.", "The remaining notes are on the crystal's structure and ground state.", "The gap in r²SCAN+rVV10 is typically 20 to 30% too narrow, by our tests."], "values": {"largest_r_pm_per_V": 2.36, "largest_n3r_pm_per_V": 18.5, "largest_n3r_over_the_permittivity_along_the_field_pm_per_V": 2.36, "of_the_largest_r": {"light_polarised": "along c", "field": "along c", "electrons_part_pm_per_V": 1.36, "ions_part_pm_per_V": 1.0, "clamped_permittivity_along_the_field": 7.83, "vibrations_that_give_most": [{"frequency_cm-1": 104, "part_pm_per_V": 1.79, "kinetic_energy": "63% on Se and 34% on Rb"}, {"frequency_cm-1": 133, "part_pm_per_V": -0.74, "kinetic_energy": "86% on Se"}]}, "r_pm_per_V": {"r33": -2.36, "r13": -0.34, "r51": 0.22}, "electrons_parts_pm_per_V": {"r33": -1.36, "r13": 0.25, "r51": 0.24}, "ions_parts_pm_per_V": {"r33": -1.0, "r13": -0.59, "r51": -0.02}, "refractive_indices_for_light_polarised": {"across c": 1.964, "along c": 1.987}}, "structure": {"cell": {"a": 10.73, "c": 8.102}, "sites": [["Rb", "6c", 0.1494, 0.8506, 0], ["Rb", "6c", 0.4756, 0.5244, 0.3185], ["Hg", "2b", "1/3", "2/3", 0.6949], ["Se", "2b", "1/3", "2/3", 0.0345], ["Se", "6c", 0.1931, 0.8069, 0.595]], "relaxed_in": "r²SCAN+rVV10", "starting_structure": "a calculated one from the Materials Project"}, "ground_state": {"method": "r²SCAN+rVV10", "program": "dft", "energy_above_hull_meV_per_atom": 0, "magnetic_order": "none"}, "notes_on_the_results": {"notes": ["The electrons' response keeps r²SCAN's own gap, which is about 1.7 eV on its k-mesh, though a mesh can miss the band edges. The cell is clamped, as above its acoustic resonances, so the part that a piezoelectric strain adds is left out.", "The product n³r is largest for about the same light and field as r.", "The ratio of n³r to the clamped permittivity along the field is largest for about the same light and field as r."]}, "run_times": {"this_property": ["r²SCAN DFPT Raman tensors and χ⁽²⁾ with their ground state (22 atoms, 3×3×3 k-mesh, 36-point k-mesh for the density and further k-points of its own for the field's response): 16 min on 16 vCPUs (Intel Xeon).", "r²SCAN+rVV10 finite-difference Γ-point phonons with their ground state (22 atoms, 36 k-points): 3.3 min on 16 vCPUs (AMD EPYC).", "r²SCAN DFPT permittivity and Born charges with their ground state (22 atoms, 36 k-points, further k-points of its own for the field's response): 70 s on 16 vCPUs (AMD EPYC).", "Together these used 5.4 vCPU-hours."]}}